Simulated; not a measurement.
{"layers_of": "BH", "formula": "BH", "series": "Only the coverage changes.", "face": "Mo(110)", "about": "Part of a network of reactions for the thermal atomic layer deposition of Mo on itself. The slab was cut from the crystal at rev-vdW-DF2's lattice (a = 3.149 Å), and is 6.7 Å thick, with its lowest 50% of atoms held. In rev-vdW-DF2's tests of this slab with Cl, CO and an adatom, a finer k-mesh than the energies' moved an energy of adsorption by up to 0.03 eV (1.5%), a wider cell (where the site was the same) by 0.02 eV (0.8%), and more held layers by 0.02 eV (0.9%), where the percentages are of those energies' mean size. ", "method": "Plane-wave PAW DFT in our DFT code. rev-vdW-DF2 made the structures and vibrations, from starts that learned potentials proposed, and r²SCAN+rVV10, optB88-vdW and RPBE are single points on those structures. optB88-vdW is close kin to rev-vdW-DF2, so their agreement shows little. RPBE has no dispersion, so it binds large fragments too weakly, to the slab and to each other. A star marks what is adsorbed. Energies are electronic, with no zero-point energy unless they say so. PET-MAD ran with D3 dispersion. The slab is Mo64, with its lowest 32 atoms held, in a cell of 1.12 nm² by 22.5 Å, with a dipole correction. Its k-mesh is 2×2 shifted for structures and 3×3 for energies, which are extrapolated from a Gaussian smearing of 0.2 eV. Each energy had a search for lower electronic states. rev-vdW-DF2's also tested for a magnet, and the other methods have spin only where it found one. Each layer is the lowest that was found with every copy whole and touching the slab, and with no atom of the slab over about 1.8 Å from its site. It has to repeat with the cell, so an order that doesn't fit is missed. Copies may not come within bonding distance, of about 1.25 single bonds, except by metal, Si or B atoms, or as bare P. Nothing here tests a layer against breaking up, or against a compound of the film.", "known_errors": ["Against 9 binding energies of H, O and small molecules on Ru, Rh and Ir, derived from measurements, the mean absolute error was 0.33 eV (29% of the mean size) in rev-vdW-DF2, 0.49 (43%) in r²SCAN+rVV10, 0.33 (29%) in optB88-vdW and 0.29 (25%) in RPBE. In rev-vdW-DF2, all of them were too strong. RPBE's error is mostly that of NH₃ and two alkanes, which it binds too weakly or not at all. In rev-vdW-DF2, 7 differences between them of over 0.2 eV (0.61 on average) were 25% off, and 100% had the right sign. So rev-vdW-DF2 missed our pass mark (0.2 eV and 25%, with differences under 50% off and 85% right in sign). Trends between faces are barely tested. No measured case had a halogen, a precursor or a large ligand, or was on Mo or a compound.", "Against the 7 densest layers seen in vacuum on Ru and Rh, the mean absolute error was 0.10 of a layer (17% of the mean size) in rev-vdW-DF2, 0.14 (23%) in r²SCAN+rVV10, 0.10 (17%) in optB88-vdW and 0.08 (14%) in RPBE. Ours end where one more molecule binds by under 30 kT, partly at assumed temperatures, and Cl's and Br's were 56% and 31% too dense in rev-vdW-DF2, though slow sticking may limit the measured ones. Against 2 measured falls of binding with coverage on Ru, the mean absolute error was 0.18 eV (41% of the mean size) in rev-vdW-DF2, 0.15 (34%) in r²SCAN+rVV10, 0.18 (40%) in optB88-vdW and 0.07 (16%) in RPBE. So rev-vdW-DF2 met our pass mark (20% in the layers, and 0.2 eV and 50% in the falls). No measured case was of a large ligand, or on Mo or a compound.", "For 42 random fragments and faces, a search twice as long from another seed differed by 0.010 eV a copy on average over 216 counts (4% of their mean change with coverage), and 0.24 at worst, where no atom of the slab had moved by over 0.8 Å. Where one had, it was 0.037 eV a copy on average over 69 counts (11% of their mean change with coverage), and 0.23 at worst.", "In 54 random cases with no spin in the narrower cells, VASP's r²SCAN+rVV10 gave the changes in a copy's mean energy with coverage within 0.011 eV of this program's on average (2.4% of their mean size), and 0.05 eV at worst."], "search": "At each count the learned potential PET-MAD began 64 to 96 relaxations, of ordered and random arrangements and of changes to the lowest. Another learned potential also ranked the lowest, with short anneals. DFT relaxed up to 4 of each count, and a lower one may exist.", "reaction": "BH3(g) → BH* + H2(g)", "how_to_read": "A further copy's energy is the mean for those added since the row before. Structures have z from the clean slab's highest atom. Distances between copies leave out H. Only the last listed copy vibrates, with everything else still, and it needn't be a typical one.", "clean_face_in_rev-vdW-DF2": {"sides_Å": [[10.91, 0.0], [-3.64, 10.28]], "repeats_of_its_smallest_cell": 16, "work_function_eV": 4.84, "highest_atoms_Å": "Mo 0.00 0.00 -2.14; Mo -0.91 2.57 -2.14; Mo -1.82 5.14 -2.14; Mo -2.73 7.71 -2.14; Mo 2.73 0.00 -2.14; Mo 1.82 2.57 -2.14; Mo 0.91 5.14 -2.14; Mo 0.00 7.71 -2.14; Mo 5.45 0.00 -2.14; Mo 4.54 2.57 -2.14; Mo 3.64 5.14 -2.14; Mo 2.73 7.71 -2.14; Mo 8.18 0.00 -2.14; Mo 7.27 2.57 -2.14; Mo 6.36 5.14 -2.14; Mo 5.45 7.71 -2.14; Mo 0.91 1.28 0.00; Mo 0.00 3.86 0.00; Mo -0.91 6.43 0.00; Mo -1.82 9.00 0.00; Mo 3.64 1.29 0.00; Mo 2.73 3.86 0.00; Mo 1.82 6.43 0.00; Mo 0.91 9.00 0.00; Mo 6.36 1.29 0.00; Mo 5.45 3.86 0.00; Mo 4.54 6.43 0.00; Mo 3.64 9.00 0.00; Mo 9.09 1.29 0.00; Mo 8.18 3.86 0.00; Mo 7.27 6.43 0.00; Mo 6.36 9.00 0.00"}, "layers": [{"copies": 1, "per_nm²": 0.9, "each_further_copy_eV": {"rev-vdW-DF2": -1.66, "r²SCAN+rVV10": -1.8, "optB88-vdW": -1.51, "RPBE": -1.35, "range": "0.45 eV, 28% of their mean size (0.29 eV without RPBE)", "signs": "agree"}, "in_rev-vdW-DF2": {"copies_by_their_bonds": {"B to 4 Mo; H to 1 Mo": 1}, "bonds_to_the_slab_Å": {"B–Mo": "2.10 to 2.56", "H–Mo": "2.08"}, "mean_bader_charge_e": -0.7, "work_function_eV": 4.89, "largest_move_of_a_slab_atom_Å": 0.09, "the_last_copy's_wavenumbers_cm-1": "213 400 459 545 718 2169", "structure_Å": "B 3.64 5.14 1.35; H 3.02 4.27 2.02"}}, {"copies": 3, "per_nm²": 2.7, "each_further_copy_eV": {"rev-vdW-DF2": -2.05, "r²SCAN+rVV10": -2.14, "optB88-vdW": -1.93, "RPBE": -1.77, "range": "0.37 eV, 19% of their mean size (0.21 eV without RPBE)", "signs": "agree"}, "mean_of_all_copies_eV": {"rev-vdW-DF2": -1.92, "r²SCAN+rVV10": -2.03, "optB88-vdW": -1.79, "RPBE": -1.63}, "in_rev-vdW-DF2": {"copies_by_their_bonds": {"B to 4 Mo; H to 1 Mo": 2, "B to 1 Mo": 1}, "bonds_to_the_slab_Å": {"B–Mo": "2.15 to 2.72", "H–Mo": "2.04"}, "to_the_nearest_other_copy_Å": "1.70", "contacts_of_bonding_length_between_copies": {"B–B": 2}, "mean_bader_charge_e": -0.43, "work_function_eV": 4.82, "largest_move_of_a_slab_atom_Å": 0.07, "the_last_copy_is_bonded": "B to 1 Mo", "the_last_copy's_wavenumbers_cm-1": "169 599 617 644 671 2555", "structure_Å": "B -0.02 7.68 1.53; H 0.65 8.62 2.05; B -1.80 5.17 1.53; H -2.46 4.23 2.05; B -0.91 6.42 2.25; H -0.90 6.42 3.46"}}, {"copies": 6, "per_nm²": 5.3, "each_further_copy_eV": {"rev-vdW-DF2": -2.05, "r²SCAN+rVV10": -2.11, "optB88-vdW": -1.9, "RPBE": -1.76, "range": "0.35 eV, 18% of their mean size (0.21 eV without RPBE)", "signs": "agree"}, "mean_of_all_copies_eV": {"rev-vdW-DF2": -1.99, "r²SCAN+rVV10": -2.07, "optB88-vdW": -1.85, "RPBE": -1.7}, "in_rev-vdW-DF2": {"copies_by_their_bonds": {"B to 3 Mo; H to 1 Mo": 3, "B to 1 Mo": 3}, "bonds_to_the_slab_Å": {"B–Mo": "2.21 to 2.50", "H–Mo": "1.93 to 1.95"}, "to_the_nearest_other_copy_Å": "1.73 to 1.76", "contacts_of_bonding_length_between_copies": {"B–B": 9}, "mean_bader_charge_e": -0.33, "work_function_eV": 5.28, "largest_move_of_a_slab_atom_Å": 0.16, "the_last_copy_is_bonded": "B to 1 Mo", "the_last_copy's_wavenumbers_cm-1": "461 598 603 819 824 2519", "structure_Å": "B 1.49 2.87 1.56; H 1.33 1.65 1.93; B 0.28 5.58 1.62; H -0.72 6.29 1.98; B 3.24 5.35 1.56; H 4.34 5.91 1.93; B 1.78 5.63 2.49; H 1.87 6.38 3.43; B 0.74 4.16 2.49; H 0.06 3.82 3.43; B 2.54 3.99 2.42; H 3.21 3.51 3.30"}}, {"copies": 9, "per_nm²": 8.0, "each_further_copy_eV": {"rev-vdW-DF2": -1.89, "r²SCAN+rVV10": -2.02, "optB88-vdW": -1.74, "RPBE": -1.56, "range": "0.46 eV, 26% of their mean size (0.28 eV without RPBE)", "signs": "agree"}, "mean_of_all_copies_eV": {"rev-vdW-DF2": -1.95, "r²SCAN+rVV10": -2.05, "optB88-vdW": -1.81, "RPBE": -1.65}, "in_rev-vdW-DF2": {"copies_by_their_bonds": {"B to 3 Mo; H to 1 Mo": 5, "B to 1 Mo": 3, "B to 4 Mo": 1}, "bonds_to_the_slab_Å": {"B–Mo": "2.19 to 2.52", "H–Mo": "1.89 to 2.10"}, "to_the_nearest_other_copy_Å": "1.67 to 3.77", "contacts_of_bonding_length_between_copies": {"B–B": 10}, "mean_bader_charge_e": -0.39, "work_function_eV": 5.41, "largest_move_of_a_slab_atom_Å": 0.27, "the_last_copy_is_bonded": "B to 4 Mo", "the_last_copy's_wavenumbers_cm-1": "236 340 397 473 528 2487", "structure_Å": "B 1.50 2.87 1.56; H 1.32 1.65 1.94; B 0.31 5.57 1.63; H -0.69 6.27 2.02; B 3.25 5.36 1.56; H 4.34 5.93 1.94; B 1.80 5.62 2.50; H 1.90 6.37 3.44; B 0.76 4.15 2.50; H 0.08 3.80 3.43; B 2.56 3.98 2.42; H 3.24 3.50 3.29; B 7.77 0.43 1.49; H 7.58 -0.67 2.08; B 7.73 2.10 1.51; H 7.98 3.18 2.11; B -2.77 7.75 1.48; H -2.88 7.79 2.68"}}, {"copies": 12, "per_nm²": 10.7, "each_further_copy_eV": {"rev-vdW-DF2": -1.84, "r²SCAN+rVV10": -1.93, "optB88-vdW": -1.7, "RPBE": -1.53, "range": "0.40 eV, 23% of their mean size (0.23 eV without RPBE)", "signs": "agree"}, "mean_of_all_copies_eV": {"rev-vdW-DF2": -1.93, "r²SCAN+rVV10": -2.02, "optB88-vdW": -1.78, "RPBE": -1.62}, "in_rev-vdW-DF2": {"copies_by_their_bonds": {"B to 1 Mo": 4, "B to 3 Mo; H to 1 Mo": 3, "B to 4 Mo; H to 1 Mo": 2, "B to 4 Mo": 2, "B to 3 Mo": 1}, "bonds_to_the_slab_Å": {"B–Mo": "2.16 to 2.82", "H–Mo": "1.90 to 2.05"}, "to_the_nearest_other_copy_Å": "1.70 to 1.86", "contacts_of_bonding_length_between_copies": {"B–B": 13}, "mean_bader_charge_e": -0.36, "work_function_eV": 5.4, "largest_move_of_a_slab_atom_Å": 0.16, "the_last_copy_is_bonded": "B to 4 Mo", "the_last_copy's_wavenumbers_cm-1": "234 450 510 612 719 2524", "structure_Å": "B 6.27 1.35 2.28; H 6.20 1.40 3.47; B 5.42 0.06 1.57; H 4.86 -0.94 2.08; B 1.78 5.64 2.51; H 1.88 6.39 3.44; B 5.68 7.71 1.59; H 5.34 7.64 2.74; B 3.21 5.34 1.55; H 4.34 5.83 1.90; B 7.20 2.58 1.57; H 7.96 3.44 2.08; B 0.28 5.58 1.64; H -0.72 6.29 1.99; B 1.49 2.91 1.55; H 1.40 1.67 1.90; B -3.43 8.21 1.65; H -2.95 7.87 2.69; B 2.54 3.99 2.43; H 3.23 3.50 3.29; B 0.73 4.15 2.51; H 0.05 3.81 3.44; B 0.08 -0.21 1.59; H 0.03 0.13 2.74"}}, {"copies": 16, "per_nm²": 14.3, "each_further_copy_eV": {"rev-vdW-DF2": -1.77, "r²SCAN+rVV10": -1.86, "optB88-vdW": -1.55, "RPBE": -1.37, "range": "0.49 eV, 30% of their mean size (0.31 eV without RPBE)", "signs": "agree"}, "mean_of_all_copies_eV": {"rev-vdW-DF2": -1.89, "r²SCAN+rVV10": -1.98, "optB88-vdW": -1.73, "RPBE": -1.56}, "in_rev-vdW-DF2": {"copies_by_their_bonds": {"B to 3 Mo": 16}, "bonds_to_the_slab_Å": {"B–Mo": "2.25 to 2.39"}, "to_the_nearest_other_copy_Å": "1.87", "contacts_of_bonding_length_between_copies": {"B–B": 16}, "mean_bader_charge_e": -0.35, "work_function_eV": 5.25, "largest_move_of_a_slab_atom_Å": 0.13, "the_last_copy's_wavenumbers_cm-1": "316 486 493 612 661 2527", "structure_Å": "B 3.27 5.40 1.68; H 3.61 5.16 2.81; B 1.45 2.83 1.68; H 1.80 2.59 2.81; B -0.28 9.84 1.74; H -0.75 10.18 2.79; B 8.72 5.40 1.68; H 9.07 5.16 2.81; B 1.54 4.70 1.74; H 1.07 5.03 2.79; B -0.37 7.97 1.68; H -0.02 7.73 2.81; B -0.28 2.13 1.74; H -0.75 2.46 2.79; B 3.36 7.27 1.74; H 2.88 7.60 2.79; B -2.10 7.27 1.74; H -2.57 7.60 2.79; B 10.54 0.26 1.68; H 10.88 0.02 2.81; B 5.09 7.97 1.68; H 5.43 7.73 2.81; B 6.99 4.70 1.74; H 6.52 5.04 2.79; B 5.09 0.26 1.68; H 5.43 0.02 2.81; B 6.90 2.83 1.68; H 7.25 2.59 2.81; B 5.17 2.13 1.74; H 4.70 2.46 2.79; B 8.81 -0.44 1.74; H 8.34 -0.11 2.79"}}, {"copies": 17, "per_nm²": 15.2, "each_further_copy_eV": {"rev-vdW-DF2": -0.59, "r²SCAN+rVV10": -0.52, "optB88-vdW": -0.37, "RPBE": -0.11, "range": "0.48 eV, 121% of their mean size (0.22 eV without RPBE)", "signs": "agree"}, "mean_of_all_copies_eV": {"rev-vdW-DF2": -1.81, "r²SCAN+rVV10": -1.89, "optB88-vdW": -1.65, "RPBE": -1.47}, "in_rev-vdW-DF2": {"copies_by_their_bonds": {"B to 3 Mo": 16, "B to 3 Mo; H to 1 Mo": 1}, "bonds_to_the_slab_Å": {"B–Mo": "2.19 to 2.54", "H–Mo": "2.12"}, "to_the_nearest_other_copy_Å": "1.71 to 1.90", "contacts_of_bonding_length_between_copies": {"B–B": 17, "B–H": 1}, "mean_bader_charge_e": -0.33, "work_function_eV": 5.14, "largest_move_of_a_slab_atom_Å": 0.19, "the_last_copy_is_bonded": "B to 3 Mo", "the_last_copy's_wavenumbers_cm-1": "319 485 495 616 658 2527", "structure_Å": "B -0.62 8.15 1.72; H -0.15 7.81 2.77; B 4.99 8.05 1.75; H 5.38 7.73 2.84; B 10.32 0.47 1.82; H 11.52 0.21 2.00; B -0.57 10.01 1.66; H -0.94 10.23 2.79; B 6.68 4.95 1.66; H 6.34 5.23 2.79; B 5.25 9.83 1.73; H 6.06 10.23 2.84; B 1.28 4.89 1.67; H 0.93 5.14 2.80; B 6.50 3.11 1.79; H 6.94 2.89 2.88; B 4.73 0.52 1.79; H 5.08 0.20 2.89; B 3.18 7.42 1.70; H 2.86 7.71 2.83; B -0.63 2.37 1.71; H -0.92 2.52 2.88; B 7.48 0.52 1.75; H 7.31 0.73 2.93; B 1.17 3.04 1.76; H 1.58 2.68 2.83; B 3.04 5.57 1.74; H 3.48 5.23 2.80; B 4.79 2.39 1.68; H 4.42 2.63 2.81; B -2.36 7.47 1.65; H -2.72 7.73 2.78; B -2.48 5.60 1.73; H -2.01 5.27 2.79"}}, {"copies": 19, "per_nm²": 16.9, "each_further_copy_eV": {"rev-vdW-DF2": -1.16, "r²SCAN+rVV10": -1.15, "optB88-vdW": -1.0, "RPBE": -0.75, "range": "0.41 eV, 40% of their mean size (0.16 eV without RPBE)", "signs": "agree"}, "mean_of_all_copies_eV": {"rev-vdW-DF2": -1.74, "r²SCAN+rVV10": -1.82, "optB88-vdW": -1.58, "RPBE": -1.4}, "in_rev-vdW-DF2": {"copies_by_their_bonds": {"B to 3 Mo": 9, "B to 3 Mo; H to 1 Mo": 4, "B to 1 Mo": 4, "B to 4 Mo": 1, "B to 4 Mo; H to 1 Mo": 1}, "bonds_to_the_slab_Å": {"B–Mo": "2.16 to 2.77", "H–Mo": "1.88 to 1.98"}, "to_the_nearest_other_copy_Å": "1.69 to 1.91", "contacts_of_bonding_length_between_copies": {"B–B": 23, "B–H": 2}, "mean_bader_charge_e": -0.3, "work_function_eV": 5.17, "largest_move_of_a_slab_atom_Å": 0.28, "the_last_copy_is_bonded": "B to 3 Mo; H to 1 Mo", "the_last_copy's_wavenumbers_cm-1": "462 529 566 729 1004 2175", "structure_Å": "B 1.43 3.03 1.69; H 1.29 1.81 2.04; B 0.18 5.66 1.70; H -0.42 6.78 1.89; B 3.08 5.49 1.60; H 4.11 6.14 1.98; B 1.69 5.76 2.56; H 1.79 6.56 3.45; B 0.72 4.29 2.68; H 0.13 3.99 3.67; B 2.49 4.14 2.52; H 3.18 3.72 3.42; B 7.78 0.24 1.70; H 8.28 0.10 2.79; B 7.70 2.17 1.71; H 7.29 2.39 2.83; B 6.04 7.27 1.71; H 5.64 7.46 2.83; B 7.63 8.16 1.70; H 8.05 7.97 2.81; B 4.70 0.71 1.88; H 4.69 1.79 2.75; B 2.50 9.87 1.71; H 2.43 9.22 2.82; B -3.56 10.04 1.62; H -3.60 10.39 2.77; B 1.09 9.35 2.49; H 0.73 8.75 3.46; B 9.30 2.96 1.74; H 9.64 2.67 2.86; B 6.32 5.38 1.61; H 6.35 5.04 2.76; B 4.70 2.39 1.56; H 5.19 3.48 1.96; B 9.33 4.82 1.75; H 8.97 5.16 2.84; B -0.27 9.97 1.57; H -1.34 9.55 2.05"}}, {"copies": 25, "per_nm²": 22.3, "each_further_copy_eV": {"rev-vdW-DF2": -0.8, "r²SCAN+rVV10": -0.77, "optB88-vdW": -0.58, "RPBE": -0.39, "range": "0.41 eV, 65% of their mean size (0.22 eV without RPBE)", "signs": "agree"}, "mean_of_all_copies_eV": {"rev-vdW-DF2": -1.52, "r²SCAN+rVV10": -1.57, "optB88-vdW": -1.34, "RPBE": -1.16}, "in_rev-vdW-DF2": {"copies_by_their_bonds": {"B to 3 Mo": 10, "B to 1 Mo": 7, "B to 4 Mo": 4, "B to 3 Mo; H to 1 Mo": 4}, "bonds_to_the_slab_Å": {"B–Mo": "2.19 to 2.80", "H–Mo": "1.90 to 1.98"}, "to_the_nearest_other_copy_Å": "1.68 to 1.85", "contacts_of_bonding_length_between_copies": {"B–B": 35, "B–H": 7}, "mean_bader_charge_e": -0.25, "work_function_eV": 4.44, "largest_move_of_a_slab_atom_Å": 0.48, "the_last_copy_is_bonded": "B to 3 Mo", "the_last_copy's_wavenumbers_cm-1": "409 490 631 742 807 2444", "structure_Å": "B 3.67 7.26 1.95; H 3.82 7.32 3.15; B 5.42 7.69 1.52; H 5.85 7.42 2.73; B 6.91 4.88 1.74; H 5.74 4.44 1.91; B 2.24 8.29 1.82; H 1.96 8.32 3.12; B 4.58 2.45 1.51; H 4.94 2.56 2.65; B 0.72 4.22 2.59; H -0.09 3.89 3.55; B 2.91 1.77 1.88; H 2.89 1.62 3.07; B 0.26 5.64 1.72; H -0.57 6.54 1.93; B 1.43 2.94 1.73; H 0.81 1.87 2.01; B 6.94 6.75 2.31; H 6.99 6.18 3.38; B 5.43 9.63 1.91; H 5.51 9.45 3.10; B 1.19 9.30 2.68; H 0.54 9.49 3.67; B 7.60 2.32 1.65; H 6.91 2.64 2.66; B 7.79 3.71 2.71; H 7.77 3.76 3.92; B 2.31 10.10 1.64; H 1.88 10.44 2.82; B 8.18 7.80 1.48; H 7.83 7.74 2.73; B -1.02 4.34 2.60; H -1.55 5.23 3.20; B -1.09 8.62 1.94; H -0.88 8.07 2.99; B -3.79 10.25 1.66; H -3.29 10.25 2.75; B 7.57 0.50 1.93; H 7.50 0.62 3.14; B -0.96 10.29 1.43; H -1.31 9.85 2.58; B 9.21 3.00 1.83; H 9.81 1.91 2.11; B 1.66 5.70 2.71; H 1.65 6.36 3.72; B 2.43 4.09 2.75; H 2.96 3.66 3.73; B 3.28 5.38 1.89; H 4.24 5.30 2.61"}}, {"copies": 26, "per_nm²": 23.2, "each_further_copy_eV": {"rev-vdW-DF2": 1.04, "r²SCAN+rVV10": 1.19, "optB88-vdW": 1.09, "RPBE": 1.7, "range": "0.66 eV, 53% of their mean size (0.15 eV without RPBE)", "signs": "agree"}, "mean_of_all_copies_eV": {"rev-vdW-DF2": -1.42, "r²SCAN+rVV10": -1.46, "optB88-vdW": -1.25, "RPBE": -1.05}, "in_rev-vdW-DF2": {"copies_by_their_bonds": {"B to 1 Mo": 8, "B to 3 Mo": 7, "B to 2 Mo": 5, "B to 3 Mo; H to 1 Mo": 4, "B to 4 Mo": 1, "B to 5 Mo; H to 2 Mo": 1}, "bonds_to_the_slab_Å": {"B–Mo": "2.05 to 2.81", "H–Mo": "1.88 to 1.96"}, "to_the_nearest_other_copy_Å": "1.70 to 1.90", "contacts_of_bonding_length_between_copies": {"B–H": 7, "B–B": 40}, "mean_bader_charge_e": -0.24, "work_function_eV": 4.62, "largest_move_of_a_slab_atom_Å": 0.61, "the_last_copy_is_bonded": "B to 1 Mo", "the_last_copy's_wavenumbers_cm-1": "470 595 627 739 910 2599", "structure_Å": "B 7.01 0.56 1.96; H 7.60 1.22 2.86; B 4.11 9.51 2.76; H 3.76 9.38 3.90; B 4.57 2.32 1.62; H 4.88 2.69 2.72; B 7.59 2.20 1.84; H 6.73 2.82 2.56; B -1.33 10.38 1.54; H -0.87 10.04 2.75; B 2.76 1.83 1.87; H 2.78 1.69 3.07; B -0.60 8.90 2.14; H -1.10 8.11 2.88; B 4.12 7.85 1.99; H 3.51 7.44 2.94; B 5.51 8.90 1.97; H 5.46 9.69 2.99; B 1.58 5.71 2.58; H 1.65 6.49 3.48; B 9.19 2.81 1.97; H 9.78 1.90 2.51; B 0.05 5.61 1.73; H -0.78 6.51 1.94; B 6.96 4.80 1.72; H 5.74 4.40 1.85; B 7.78 3.65 2.75; H 7.73 3.72 3.95; B 2.35 4.08 2.72; H 2.93 3.74 3.71; B 2.99 5.26 1.66; H 4.15 5.61 1.94; B 1.33 2.95 1.70; H 0.59 1.96 1.93; B 5.74 7.20 1.92; H 5.87 6.52 3.05; B -3.20 10.05 1.64; H -3.37 10.44 2.77; B 7.20 8.16 1.88; H 7.77 8.40 2.91; B 0.65 4.23 2.59; H -0.14 3.86 3.54; B 7.10 6.30 2.55; H 7.75 6.36 3.55; B -1.08 4.28 2.59; H -1.62 5.13 3.22; B 2.84 7.75 0.63; H 1.70 7.61 1.40; B 5.26 0.43 1.76; H 4.71 0.29 2.97; B 1.04 9.30 2.57; H 1.61 8.72 3.44"}}], "denser_layers": "The search stopped at our limit of 24 copies a nm². The last rows may lie past any real saturation.", "unevenness": "In rev-vdW-DF2 these counts lie above patches of a thinner and a denser layer: 3 (0.19 eV a cell), 17 (0.38 eV a cell). Either the copies gather into islands, or the cell or the search missed a lower arrangement.", "lower_structures": ["In rev-vdW-DF2, with 26 in the cell, a start in which a copy rose out of contact with the slab ended 0.13 eV a cell lower, so that layer is at best metastable."], "whether_the_methods_agree_on_further_copies": {"margin_eV": 0.05, "on_each_member's_sign": {"agree": 10, "disagree": 0}, "on_each_pair's_order": {"agree": 42, "disagree": 0, "too_close_to_tell": 3}}, "run_times": ["a search for a fragment's layers with the learned potential PET-MAD (116 atoms): 1,931 s on 16 vCPUs (AMD EPYC).", "anneals by molecular dynamics, and relaxations with a learned potential, and not DFT, 10 runs (66 to 116 atoms): 70 to 151 s each on one shared H100.", "relaxations with a learned potential, and not DFT, 10 runs (66 to 116 atoms): 1 to 2 s each on one shared H100.", "rev-vdW-DF2 relaxation of a slab in our DFT code, 37 runs (64 to 116 atoms): 29 to 145 s each on 16 vCPUs (AMD EPYC, Intel Xeon).", "rev-vdW-DF2 single point on a slab in our DFT code, with a search for lower electronic states, 12 runs (64 to 116 atoms): 19 to 385 s each on 16 vCPUs (AMD EPYC).", "r²SCAN+rVV10 single point on a slab in our DFT code, with a search for lower electronic states, 11 runs (64 to 116 atoms): 106 to 189 s each on 16 vCPUs (AMD EPYC, Intel Xeon).", "optB88-vdW single point on a slab in our DFT code, with a search for lower electronic states, 11 runs (64 to 116 atoms): 37 to 70 s each on 16 vCPUs (AMD EPYC).", "RPBE single point on a slab in our DFT code, with a search for lower electronic states, 11 runs (64 to 116 atoms): 30 to 58 s each on 16 vCPUs (AMD EPYC, Intel Xeon).", "rev-vdW-DF2 force constants of an adsorbate by finite differences in our DFT code, 10 runs (66 to 116 atoms): 132 to 182 s each on 16 vCPUs (AMD EPYC)."]}